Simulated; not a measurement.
{"material": "amorphous HfAl₂O₅", "defect": "I in place of O", "method": "These results are calculated by density functional theory, in the hybrid HSE06 unless a key names another functional. The film is modelled by 6 periodic cells, with no surface, which were chosen from 8 for a low energy and a wide gap. First the learned potential PET-MAD-S 1.6 quenched them from the melt at about 70 K/ps, with springs to keep hot anions from pairing. r²SCAN then aged each by keeping whichever of over 100 local disturbances lowered it, and r²SCAN+rVV10 relaxed it to zero stress. Plain r²SCAN then relaxed its atoms once more. Each site is a random O atom of a cell. The film only relaxes about the defect, and isn't melted or annealed with it, so an impurity that was there during growth may be bonded otherwise. Our plane-wave PAW DFT code relaxed each charge at fixed volume and spin, first in r²SCAN (500 eV) from distorted starts and from the neighbouring charges' structures, and then in HSE06 (450 eV) from the best of those, at the k-point (¼, ¼, ¼), with Γ too for the band edges. Spin–orbit coupling and zero-point motion are left out. Charged cells have Kumagai and Oba's correction, and vertical levels that of Gake et al., both in our own code, with the film's dielectric constants from perturbation theory in r²SCAN, at Γ in one to three of its cells.", "known_error": "In our tests, mostly on vacancies, H and main-group guests in oxides and nitrides, a site's thermodynamic level in HSE06 moved by 0.05 eV in VASP at the same structures (root mean square), by 0.2 in a cell four times as large, and by 0.2 with 60% more starts, which moved a mean of six sites by 0.1. Most hardly moved, and a few by 1 eV or more. Those starts moved HSE06's vertical levels by 0.4 eV, and formation energies in both HSE06 and r²SCAN by 0.2, apart from two sites in Si₃N₄. Where we compared them, HSE06's gaps of such cells lay from about 1.5 eV under measured ones (SiO₂ and AlN) to about 1 over (Nb₂O₅), so whether a level near an edge is in a real film's gap isn't settled.", "check_against_measurements": "In HSE06, eleven vertical levels in amorphous oxides were 0.9 eV from measured absorption, photoemission and detrapping energies (root mean square), which misses our bar of 0.6, though an absorption also has the attraction that these leave out. The error in a change was 1.2 eV, against 2.1 for predicting none. HSE06's thermodynamic levels in two silicate glasses failed against redox potentials in melts: under 80% of pairs were in order, and changes were worse than predicting none. A melt compensates each charge and these cells don't, and the errors follow the defect's charge, by about 1 eV for each unit.", "definitions": "A level is the Fermi level at which two relaxed charges are equal in energy, whatever barrier lies between them. A vertical level keeps the atoms of its first charge, and has no attraction between electron and hole. Each method's edges are its own highest filled and lowest empty levels of the same cell with nothing added. They can be tail states, and they and the film's own traps can lie on the miscoordinated atoms that a fast quench leaves. U is the level at which a charge gains an electron less that at which it loses one. It is given only at sites where every carrier is on or beside the defect, so its mean needn't be the difference of the mean levels. A carrier counts as spread if under about half of it lies in a sphere of 15 atoms' volume. So small a cell can't hold a shallow, hydrogen-like state. A state with no unpaired electron is spin-restricted. Each method has its own state of each charge, which is the lowest that it found, except that one with a spread carrier has to be 0.7 eV lower to count, and one with a carrier trapped elsewhere 0.5 eV. Charges that weren't tried can be lower, as the film itself can trap further carriers. A bond is any contact within 0.45 Å of the covalent radii's sum that no third atom bridges at over 80°. Formation energies have the Fermi level at the method's own valence edge, and exchange atoms with solid I₂ and O₂ molecules. They leave out what the glass itself gained, where undoing the defect shows a gain.", "charges_tried": ["+1", "0", "−1"], "sites": 6, "levels": [{"charges": "+1/0", "above_valence_edge_in_hse06_ev": {"mean": 4.87, "standard_deviation": 0.47, "sites": 6}, "below_conduction_edge_in_hse06_ev": {"mean": 0.86, "standard_deviation": 0.33, "sites": 6}, "above_valence_edge_by_site_in_hse06_ev": [5.15, 5.23, 5.09, 4.53, 5.14, 4.06], "above_valence_edge_where_all_carriers_are_on_or_beside_the_defect_in_hse06_ev": {"mean": 4.81, "standard_deviation": 0.65, "sites": 3}, "above_valence_edge_in_r2scan_ev": {"mean": 4.01, "standard_deviation": 0.46, "sites": 6}, "notes_on_hse06": ["At 3 of the 6 sites the spin changes on the atoms beside the I, and hardly on the I itself.", "At 3 of the 6 sites a carrier lies mainly on the film's atoms beyond the defect's first neighbours at charge 0, in a trap that the film has anyway or that the defect made."]}, {"charges": "0/−1", "above_valence_edge_in_hse06_ev": {"mean": 4.84, "standard_deviation": 0.4, "sites": 6}, "below_conduction_edge_in_hse06_ev": {"mean": 0.89, "standard_deviation": 0.35, "sites": 6}, "above_valence_edge_by_site_in_hse06_ev": [5.51, 4.39, 4.82, 4.87, 4.95, 4.49], "above_valence_edge_where_all_carriers_are_on_or_beside_the_defect_in_hse06_ev": {"mean": 4.8, "standard_deviation": 0.62, "sites": 3}, "above_valence_edge_in_r2scan_ev": {"mean": 4.06, "standard_deviation": 0.36, "sites": 6}, "notes_on_hse06": ["At 3 of the 6 sites the spin changes on the atoms beside the I, and hardly on the I itself.", "At 2 of the 6 sites a carrier lies mainly on the film's atoms beyond the defect's first neighbours at charge 0, in a trap that the film has anyway or that the defect made.", "At 1 of the 6 sites a carrier lies mainly on the film's atoms beyond the defect's first neighbours at charge 0 and −1, in a trap that the film has anyway or that the defect made."]}, {"charges": "+1/−1", "above_valence_edge_in_hse06_ev": {"mean": 4.85, "standard_deviation": 0.36, "sites": 6}, "below_conduction_edge_in_hse06_ev": {"mean": 0.88, "standard_deviation": 0.23, "sites": 6}, "above_valence_edge_by_site_in_hse06_ev": [5.33, 4.81, 4.96, 4.7, 5.05, 4.28], "above_valence_edge_where_all_carriers_are_on_or_beside_the_defect_in_hse06_ev": {"mean": 4.88, "standard_deviation": 0.39, "sites": 5}, "above_valence_edge_in_r2scan_ev": {"mean": 4.04, "standard_deviation": 0.34, "sites": 6}, "notes_on_hse06": ["At 1 of the 6 sites a carrier lies mainly on the film's atoms beyond the defect's first neighbours at charge −1, in a trap that the film has anyway or that the defect made."]}], "vertical_levels": [{"from_charge": "+1", "to_charge": "0", "above_valence_edge_in_hse06_ev": {"mean": 5.4, "sites": 1}, "below_conduction_edge_in_hse06_ev": {"mean": 0.11, "sites": 1}, "above_valence_edge_by_site_in_hse06_ev": [null, null, null, null, null, 5.4], "notes_on_hse06": ["At 5 of the 6 sites there is no value, as a carrier lay away from the defect, the orbital nearest the gap wasn't the defect's, the changed state wasn't found on it, or a calculation failed. The mean leaves such sites out."]}, {"from_charge": "0", "to_charge": "+1", "above_valence_edge_in_hse06_ev": {"mean": 3.11, "standard_deviation": 0.35, "sites": 3}, "below_conduction_edge_in_hse06_ev": {"mean": 2.68, "standard_deviation": 0.12, "sites": 3}, "above_valence_edge_by_site_in_hse06_ev": [3.44, 3.16, null, null, null, 2.74], "notes_on_hse06": ["At 3 of the 6 sites there is no value, as a carrier lay away from the defect, the orbital nearest the gap wasn't the defect's, the changed state wasn't found on it, or a calculation failed. The mean leaves such sites out."]}, {"from_charge": "0", "to_charge": "−1", "above_valence_edge_in_hse06_ev": {"mean": 5.92, "standard_deviation": 0.47, "sites": 2}, "below_conduction_edge_in_hse06_ev": {"mean": -0.23, "standard_deviation": 0.2, "sites": 2}, "above_valence_edge_by_site_in_hse06_ev": [null, 6.25, null, null, null, 5.59], "notes_on_hse06": ["At 4 of the 6 sites there is no value, as a carrier lay away from the defect, the orbital nearest the gap wasn't the defect's, the changed state wasn't found on it, or a calculation failed. The mean leaves such sites out.", "At 2 of the 6 sites it lies within the conduction band."]}, {"from_charge": "−1", "to_charge": "0", "above_valence_edge_in_hse06_ev": {"mean": 3.37, "standard_deviation": 0.76, "sites": 4}, "below_conduction_edge_in_hse06_ev": {"mean": 2.41, "standard_deviation": 0.68, "sites": 4}, "above_valence_edge_by_site_in_hse06_ev": [4.47, 3.06, null, null, 2.71, 3.26], "notes_on_hse06": ["At 2 of the 6 sites there is no value, as a carrier lay away from the defect, the orbital nearest the gap wasn't the defect's, the changed state wasn't found on it, or a calculation failed. The mean leaves such sites out."]}], "u_by_charge_in_hse06_ev": {"0": {"mean": -0.02, "standard_deviation": 0.71, "sites": 3}}, "states_in_hse06": [{"charge": "+1", "sites_where_it_is_the_lowest_of_the_charges_tried_somewhere_in_the_gap": 6, "sites_by_unpaired_electrons": {"0": 6}, "bonds_of_the_added_I": {"Al": {"mean_number": 2.2, "mean_length_angstrom": 2.72}, "Hf": {"mean_number": 1.3, "mean_length_angstrom": 2.88}}, "formation_energy_in_r2scan_ev": {"mean": 4.18, "standard_deviation": 0.57, "sites": 6}}, {"charge": "0", "sites_by_where_its_carriers_lie": {"on or beside the defect": 3, "some trapped elsewhere in the film": 3}, "sites_where_it_is_the_lowest_of_the_charges_tried_somewhere_in_the_gap": 3, "sites_by_unpaired_electrons": {"1": 6}, "sites_by_element_with_most_spin": {"Hf": 6}, "the_guests_spin_and_bonds_are_of": "the 3 of these sites with no carrier elsewhere", "spin_on_the_added_I_where_the_state_has_unpaired_electrons": {"mean": 0.04, "standard_deviation": 0.02, "sites": 3}, "bonds_of_the_added_I": {"Hf": {"mean_number": 2.0, "mean_length_angstrom": 2.97}, "Al": {"mean_number": 1.7, "mean_length_angstrom": 2.7}}, "formation_energy_in_r2scan_ev": {"mean": 8.19, "standard_deviation": 0.98, "sites": 6}}, {"charge": "−1", "sites_by_where_its_carriers_lie": {"on or beside the defect": 5, "some trapped elsewhere in the film": 1}, "sites_where_it_is_the_lowest_of_the_charges_tried_somewhere_in_the_gap": 6, "sites_by_unpaired_electrons": {"0": 6}, "the_guests_spin_and_bonds_are_of": "the 5 of these sites with no carrier elsewhere", "bonds_of_the_added_I": {"Al": {"mean_number": 2.2, "mean_length_angstrom": 2.73}, "Hf": {"mean_number": 1.4, "mean_length_angstrom": 3.01}}, "formation_energy_in_r2scan_ev": {"mean": 12.26, "standard_deviation": 1.11, "sites": 6}}], "film": {"cells": 6, "atoms_in_a_cell": {"Al": 28, "Hf": 14, "O": 70}, "atoms_of_all_its_cells_by_number_of_bonds_in_r2scan": {"Al": {"4": 67, "5": 84, "6": 17}, "Hf": {"5": 4, "6": 35, "7": 39, "8": 6}, "O": {"2": 12, "3": 315, "4": 93}}, "density_in_r2scan_rvv10_g_per_cm3": 5.79, "static_dielectric_constant_in_r2scan": 13.41, "electronic_dielectric_constant_in_r2scan": 3.41, "gap_in_hse06_ev": 5.73, "gap_in_r2scan_ev": 4.59, "cells_found_to_trap_one_hole_stably_with_nothing_added_in_hse06": "6 of 6", "level_of_that_hole_above_valence_edge_in_hse06_ev": {"mean": 0.83, "standard_deviation": 0.22, "sites": 6}, "cells_found_to_trap_one_electron_stably_with_nothing_added_in_hse06": "6 of 6", "level_of_that_electron_above_valence_edge_in_hse06_ev": {"mean": 5.22, "standard_deviation": 0.3, "sites": 6}}, "run_times": ["a batch of r²SCAN relaxations in our DFT code, 120 runs (112 atoms): 14 to 1,375 s each on 16 vCPUs (AMD EPYC, Intel Xeon).", "a batch of r²SCAN single points in our DFT code, 6 runs (112 atoms): 10 to 14 s each on 16 vCPUs (AMD EPYC).", "a batch of HSE06 relaxations in our DFT code, 33 runs (2 to 112 atoms): 22 to 1,947 s each on 16 vCPUs (AMD EPYC).", "a batch of HSE06 single points in our DFT code, 11 runs (112 atoms): 27 to 674 s each on 16 vCPUs (AMD EPYC)."]}